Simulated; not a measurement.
{"formula": "Bi2SiO5", "space_group": "C2/c", "property": "large polarons", "method": {"name": "r²SCAN, by Fröhlich's model and Feynman's solution of it, from the band masses, the Born charges and the vibrations at Γ", "program": "dft", "known_error": "In our tests on six simple semiconductors and halides, the electrons' coupling lay within 20% of the value that follows from measurements in five (listed by Devreese, arXiv:cond-mat/0004497) and was half of it in CuCl (whose measured phonon we took from memory), and holes, edges of d or f bands and compounds of Pb, Bi or Po weren't tested."}, "notes": ["Spin–orbit coupling is left out. Where an edge is made of the levels of Bi, other than s levels, it can change that carrier's mass severalfold, and the other values change with the mass.", "Masses are in electron masses, at the polar phonons' energy from each band edge, and α is the Fröhlich coupling. The model leaves out short-range forces, which can trap a carrier whatever its α.", "Here k is in the reciprocal vectors of the cell that is given.", "The remaining notes are on the crystal's structure and ground state.", "With spin–orbit coupling a gap in r²SCAN is usually too narrow, so it needn't be nearer the real one than the gap without."], "caution": "The crystal's structure or ground state is in some doubt; see the notes after the results.", "values": {"electron_frohlich_coupling": 3.27, "electron_polaron_binding_meV": 168, "electron_polaron_mass_m_e": 2.0, "hole_frohlich_coupling": null, "hole_polaron_binding_meV": null, "hole_polaron_mass_m_e": null, "mean_longitudinal_polar_phonon_meV": 49}, "structure": {"cell": {"a": 14.447, "b": 6.884, "c": 11.095, "beta": 121.52}, "sites": [["Bi", "8f", 0.0471, 0.2461, 0.4877], ["Bi", "8f", 0.1474, 0.109, 0.8406], ["Si", "8f", 0.1802, 0.4176, 0.3211], ["O", "8f", 0.0208, 0.0788, 0.9004], ["O", "8f", 0.0987, 0.5223, 0.1707], ["O", "8f", 0.1269, 0.2117, 0.3286], ["O", "8f", 0.1932, 0.4461, 0.9505], ["O", "8f", 0.1998, 0.1151, 0.6569]], "relaxed_in": "r²SCAN", "starting_structure": "a calculated one from the Alexandria database"}, "ground_state": {"method": "r²SCAN", "program": "dft", "energy_above_hull_meV_per_atom": 49, "magnetic_order": "none"}, "notes_on_the_results": {"notes": ["ε∞ is 4.58 and ε₀ is 36.1, and 1/ε∞ − 1/ε₀, as a mean over directions, is 0.189. The longitudinal polar modes that screen most lie between 26 and 120 meV. One mean stands for them only roughly.", "Electrons, at the zone-boundary point k = (0.5, 0.5, −0.5): the conductivity mass is 0.90, and α uses ⟨√m⟩² = 0.96. Summed over the polar modes, α is 3.27, and with a mean phonon of 49 meV the length √(ħ/2mω) is 9.0 Å. The polaron is bound by 168 meV, and its mass is 2.0. By direction and band, the masses run from about 0.58 to 1.8 or more, so one mass stands for them only roughly.", "Holes, at a point near k = (0, 0.27, 0): the conductivity mass is 3.9, and α uses ⟨√m⟩² = 5.3. Summed over the polar modes, α is 7.60, and with a mean phonon of 49 meV the length √(ħ/2mω) is 3.8 Å. The polaron is bound by 445 meV, and its mass is 120. By direction and band, the masses run from about 2.8 to 10 or more, so one mass stands for them only roughly. The polaron's binding and mass are unsure, since so strongly coupled a carrier may well trap itself and hop, which a large polaron's model doesn't describe. None of these numbers for the holes counts as a value, since in r²SCAN another valley at the zone-boundary point k = (1, 0, 0), or a flat stretch of the band, lies within 0.05 eV of their edge, and the model leaves that out.", "The remaining notes are on the crystal's structure and ground state.", "The crystal's relaxation moved far from the starting structure.", "Another structure of this formula, one from the Materials Project in space group Cmc2_1, lies 38 meV per atom below the crystal.", "Without spin–orbit coupling, a wide gap in r²SCAN of an oxide of Bi is typically within about 10% of the measured edge of absorption."]}, "run_times": {"this_property": ["r²SCAN DFPT Γ-point phonons, permittivity and Born charges with their ground state (32 atoms, 24 k-points, further k-points of its own for the field's response): 2.0 min on 16 vCPUs (Intel Xeon).", "r²SCAN DFPT Γ-point phonons with their ground state (32 atoms, 72 k-points): 2.7 min on 16 vCPUs (Intel Xeon).", "r²SCAN single point with band energies, 5 runs (32 atoms, 24 k-points): from 7 s (bands at 5 k-points) to 45 s (bands at 197 k-points) on 16 vCPUs (Intel Xeon), summing to 1.8 min.", "r²SCAN single point with band energies (32 atoms, 24 k-points, bands at 1 k-point): 27 s on 4 vCPUs (Intel Xeon).", "Together these used 1.8 vCPU-hours."]}}